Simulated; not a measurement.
{"formula": "ScIr2Al", "space_group": "Fm-3m", "property": "relaxed structure and formation energy", "method": {"name": "r²SCAN", "program": "our DFT code", "known_error": "On alloys and other crystals with few anions or none in our tests, it missed measured formation enthalpies by 0.05 eV per atom and volumes by 1.5% on average. Its competing phases and elements may have used one too. Put on one zero, their energies agreed within 0.13 meV per atom in nine of ten, but about one magnetic run in fifty ended in another state."}, "notes": ["A learned potential took the relaxation's first steps, and DFT finished it. No distortion of lower symmetry was looked for, except any that an order of spins or orbitals brings, so the crystal may be unstable against one.", "The values with spin–orbit coupling rest on a further run, with no atom moved. All the others leave it out. In our tests on six compounds, our DFT code and VASP differed by 0.01 eV per atom on average in the coupling's effect on the formation energy.", "The hull is built from a list of measured and predicted phases of these elements, in the same method. Most of those were relaxed by a learned potential and then loosely by DFT, which in a few left the potential's cell as it was.", "In our tests the cohesive energies of 22 transition metals missed by 0.4 eV per atom on average, and a compound carries its elements' errors in proportion.", "The states at the Fermi level are averaged over about 0.1 eV.", "The formation energy is relative to hcp Sc (ferromagnetic in r²SCAN, unlike the real metal; the moments lower that metal by about 40 meV per Sc atom), fcc Ir and fcc Al.", "Our list of phases has no other structure of this formula, so none was compared.", "The relaxed crystal is itself among the listed phases, one from the Materials Project."], "structure": {"cell": {"a": 6.2}, "sites": [["Sc", "4a", 0, 0, 0], ["Ir", "8c", 0.25, 0.25, 0.25], ["Al", "4b", 0.5, 0.5, 0.5]], "relaxed_in": "r²SCAN", "before_relaxation": {"source": "a calculated one from the Open Quantum Materials Database", "space_group": "Fm-3m", "cell": {"a": 6.245}, "sites": [["Sc", "4a", 0, 0, 0], ["Ir", "8c", 0.25, 0.25, 0.25], ["Al", "4b", 0.5, 0.5, 0.5]]}}, "values": {"formation_energy_eV_per_atom": -1.095, "energy_above_hull_meV_per_atom": 0, "cohesive_energy_eV_per_atom": 6.56, "band_gap_eV": 0.0, "states_at_fermi_level_per_eV_per_atom": 0.06, "unenhanced_sommerfeld_coefficient_mJ_per_K2_per_mol_of_atoms": 0.13, "density_g_per_cm3": 12.72, "volume_Å3_per_atom": 14.9, "magnetic_order": "none", "formation_energy_with_spin_orbit_eV_per_atom": -1.07, "band_gap_with_spin_orbit_eV": 0.0, "states_at_fermi_level_with_spin_orbit_per_eV_per_atom": 0.06, "dimensions_of_bonding": 3, "is_polar": false, "nearest_neighbours_Å": {"Ir–Al": 2.68, "Sc–Ir": 2.68}, "neighbours": {"Sc": "8 Ir at 2.68 Å and 6 Al at 3.10 Å", "Ir": "4 Sc at 2.68 Å, 4 Al at 2.68 Å and 6 Ir at 3.10 Å", "Al": "8 Ir at 2.68 Å and 6 Sc at 3.10 Å"}, "lowest_mixture_of_other_formulas": [{"formula": "ScIr4Al3", "space_group": "P4/mmm", "share_of_atoms": 0.667, "formation_energy_eV_per_atom": -1.067, "structure_is_from": "Alexandria"}, {"formula": "ScIr", "space_group": "Pm-3m", "share_of_atoms": 0.333, "formation_energy_eV_per_atom": -1.122, "structure_is_from": "the Materials Project"}], "energy_above_that_mixture_meV_per_atom": -10}, "notes_on_the_results": {"notes": ["No lower state came from starting with parallel spins.", "It has no gap, as the valence and conduction bands overlap, by at least 0.31 eV.", "With spin–orbit coupling it has no gap, as the valence and conduction bands overlap by at least 0.07 eV. Without it there is none, as they overlap by at least 0.31 eV. The two overlaps come from different k-points, so a change in them needn't all be the coupling's."]}, "run_times": {"relaxation_and_ground_state": ["The learned potential PET-MAD, first guess at the structure, which DFT may not use (4 atoms): 11 s on 4 vCPUs (AMD EPYC).", "Our DFT code, r²SCAN single point, 4 runs (4 atoms): from 5 s (8×8×8 k-mesh, light settings) to 7 s (8×8×8 k-mesh, spin-polarised, light settings) on 4 vCPUs (AMD EPYC), summing to 25 s.", "Our DFT code, r²SCAN relaxation, 2 runs (4 atoms): 8 s (9×9×9 k-mesh, 5 steps) and 11 s (15×15×15 k-mesh, 4 steps) on 4 vCPUs (AMD EPYC).", "Our DFT code, r²SCAN single point with band energies, 3 runs (4 atoms, 9×9×9 k-mesh): from 5 s (bands at 11 k-points) to 13 s (bands at 376 k-points) on 4 vCPUs (AMD EPYC), summing to 25 s.", "Our DFT code, r²SCAN single point with density of states (4 atoms, 13×13×13 k-mesh): 7 s on 4 vCPUs (AMD EPYC).", "Our DFT code, r²SCAN+SOC single point with density of states (4 atoms, 13×13×13 k-mesh): 7 s on 16 vCPUs (AMD EPYC).", "Our DFT code, r²SCAN+SOC single point with band energies (4 atoms, 13×13×13 k-mesh, bands at 7 k-points): 21 s on 4 vCPUs (AMD EPYC).", "Together these used 9.1 vCPU-minutes."]}}